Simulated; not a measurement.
{"formula": "Sc4HfAl2", "space_group": "R-3m", "property": "magnetic moments under pressure", "method": {"name": "r²SCAN, from cells of slightly less and more volume with the shape and atoms relaxed, at 0 K", "program": "dft", "known_error": "In our tests of r²SCAN on three strongly magnetic metals, the net moment's fall with pressure was within 12% of the measured one in two of them, but three times too small in YFe₂, and in 29 crystals whose d ln m/d ln V was 1 or more, another meta-GGA found no magnetic order in half, and typically differed by a factor of two in the rest."}, "notes": ["The values leave out spin–orbit coupling."], "caution": "The crystal's structure or ground state is in some doubt; see the notes after the results.", "structure": {"cell": {"a": 4.853, "c": 22.09}, "sites": [["Sc", "6c", 0, 0, 0.1349], ["Sc", "6c", 0, 0, 0.407], ["Hf", "3a", 0, 0, 0], ["Al", "6c", 0, 0, 0.2713]], "relaxed_in": "r²SCAN", "starting_structure": "a calculated one from the Alexandria database"}, "values": {"log_moment_slope_with_log_volume": 2.2, "hydrostatic_bulk_modulus_GPa": 71.2}, "ground_state": {"method": "r²SCAN", "program": "dft", "energy_above_hull_meV_per_atom": 88, "magnetic_order": "antiferromagnetic"}, "notes_on_the_results": {"notes": ["With 2% less and more volume (steps of 0.02 in ln V), and the shape and atoms relaxed, in the same magnetic order, the pressure changes by +1.48 and −1.37 GPa, which is a bulk modulus of 71.2 GPa. Each 1% of volume changes a by 0.29% and c by 0.42%.", "The integral of the spin density's size, which is 0.21 μB per atom, changes by −4.66% when squeezed and by +4.13% when stretched, so d ln m/d ln V is 2.20.", "The remaining notes are on the crystal's structure and ground state.", "Only some starts reach its moments, and DFT often gives such a metal moments that the real one lacks, so this one's may not be real."]}, "run_times": {"this_property": ["r²SCAN relaxation in a fixed cell, 5 runs (14 atoms, 392 k-points, spin-polarised): from 52 s (2 steps) to 64 s (3 steps) on 16 vCPUs (Intel Xeon), summing to 4.8 min."]}}